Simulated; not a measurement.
{"material": "amorphous Ca₀.₉Mg₀.₁O₁ on Ga₂AsSb", "family": "amorphous insulators on silicon, germanium and other cubic channels", "design": {"channel": "Ga2AsSb", "host": "Ca", "guest": "Mg", "share": 0.1, "nitrogen": 0}, "what": "one periodic stack of amorphous Ca₀.₉Mg₀.₁O₁ and Ga₂AsSb(001), with two interfaces", "formula": "Ca71Ga48Mg8As20O91Sb20", "method": "A stack is periodic, with two abrupt interfaces on Ga₂AsSb(001), and has no native oxide, interlayer, hydrogen or fixed charge. Both of the channel's faces end in Ga. The insulator has just enough extra anions to take the electrons of the faces' cut bonds. The channel is an unstrained, ordered cell of eight atoms, and not a random alloy. The insulator was melted and quenched between the faces by the learned potential PET-MAD, with every mass set to 25 u, under restraints that keep the channel whole, its back bonds free of anions, the anions apart and the film unpolarised. Then r²SCAN relaxed it for up to about eight steps at one k-point, with the channel's inner planes held, and lined up the two sides by the potentials at their atoms. The insulator's edges are medians over 6 cells of the glass alone, which PET-MAD quenched and r²SCAN relaxed. They are from PBE0 with 1/ε∞ of exact exchange, in one snapshot of PET-MAD's zero-point and 300 K vibrations. The channel's edges are HSE06's at r²SCAN's lattice, with the valence edge raised as spin–orbit coupling raises r²SCAN's. The code is our DFT code, but for the channel's lattice and spin–orbit shift and the glass's ε∞, which are VASP's.", "check_against_measurements": {"summary": "This method failed its check, against internal photoemission from one group on 12 channels and photoemission from seven groups on silicon. Between channels, a change in the insulator's conduction edge over the channel's valence edge was 0.68 eV off (root mean square), where 0.5 was allowed and predicting no change gives 0.70. A change of insulator was 0.69 eV off for electrons, against 0.64, and 0.87 for holes, against 0.92. Without silica, both were about twice as far off as predicting no change. Against internal photoemission, the conduction edges of insulators other than silica lay 0.5 eV too low on silicon, on average, and 0.5 eV too high on germanium. Barriers for holes were 0.7 eV too high on average, and Al₂O₃'s and HfO₂'s on silicon 0.9 to 2.3 eV too high. Nine of the alloy channels weren't compared, SiGe among them. The channel's gap, which the barrier for electrons subtracts, is unchecked, as are the density, the permittivity and the bonds.", "properties": {}}, "caveats": ["The potential feels no long-range field, and it sets where the ions near the interface end up, and so the interface's dipole. Melting eight pairs again in r²SCAN moved their mean barriers by up to 0.7 eV, and the standard errors leave that out.", "A stack has a gap if r²SCAN gives it over 0.3 eV at its one k-point. The others are averaged in, and the mean is unsound if they are the majority.", "By our own rule, a cell is partly crystallised if its cations' strongest Bragg peak is over half a perfect crystal's. Glassy ones have 0.15 to 0.4 of it, and some lie between.", "The hybrid's gaps of these glasses can miss those of real films by about 2 eV either way. Silica's is 9.9 eV against a measured 8.9 (Afanas'ev and Stesmans, 2000)."], "this_stack": {"electron_barrier_ev": 1.641, "hole_barrier_ev": 2.764, "r2scan_gap_at_one_k_point_ev": 1.281}, "mean_of_all_stacks": {"electron_barrier_ev": 1.734, "hole_barrier_ev": 2.673, "percent_with_a_gap": 100.0}, "partly_crystallised": false, "strongest_bragg_peak_of_the_cations": 0.307, "mean_atom_of_the_channel_faces": {"bonds_to_insulator_anions": 2.0, "bonds_to_insulator_cations": 0.062, "bonds_along_the_face": 0.0, "share_with_under_four_bonds": 0.0}, "largest_force_left_ev_angstrom": 0.249, "quench_ps": 13.8, "structure_from_learned_potential": {"lattice_angstrom": [[11.814, 0.0, 0.0], [0.0, 11.814, 0.0], [0.0, 0.0, 38.412]], "sites_fractional": [["Ga", 0.023, 0.0185, 0.3807], ["Ga", 0.226, 0.2169, 0.3868], ["Ga", 0.0057, 0.4716, 0.3841], ["Ga", 0.2635, 0.7855, 0.3853], ["Ga", 0.4921, 0.9739, 0.3902], ["Ga", 0.7792, 0.297, 0.3819], ["Ga", 0.5395, 0.5264, 0.3846], ["Ga", 0.7461, 0.7382, 0.3932], ["As", 0.1322, 0.3641, 0.3455], ["Sb", 0.3865, 0.1229, 0.3481], ["As", 0.1322, 0.8837, 0.3444], ["Sb", 0.3741, 0.6282, 0.3496], ["As", 0.6365, 0.3914, 0.3442], ["Sb", 0.8766, 0.1356, 0.3449], ["As", 0.6342, 0.8727, 0.3519], ["Sb", 0.8883, 0.6301, 0.35], ["Ga", 0.0126, 0.2517, 0.306], ["Ga", 0.2478, 0.0067, 0.3071], ["Ga", 0.0146, 0.7546, 0.3082], ["Ga", 0.2433, 0.5014, 0.3085], ["Ga", 0.5143, 0.255, 0.3084], ["Ga", 0.7413, 0.0017, 0.3093], ["Ga", 0.5114, 0.7507, 0.31], ["Ga", 0.7523, 0.5131, 0.3072], ["As", 0.125, 0.125, 0.2691], ["Sb", 0.375, 0.375, 0.2691], ["As", 0.125, 0.625, 0.2691], ["Sb", 0.375, 0.875, 0.2691], ["As", 0.625, 0.125, 0.2691], ["Sb", 0.875, 0.375, 0.2691], ["As", 0.625, 0.625, 0.2691], ["Sb", 0.875, 0.875, 0.2691], ["Ga", 0.0087, 0.0, 0.2307], ["Ga", 0.2413, 0.25, 0.2307], ["Ga", 0.0087, 0.5, 0.2307], ["Ga", 0.2413, 0.75, 0.2307], ["Ga", 0.5087, 0.0, 0.2307], ["Ga", 0.7413, 0.25, 0.2307], ["Ga", 0.5087, 0.5, 0.2307], ["Ga", 0.7413, 0.75, 0.2307], ["As", 0.125, 0.375, 0.1922], ["Sb", 0.375, 0.125, 0.1922], ["As", 0.125, 0.875, 0.1922], ["Sb", 0.375, 0.625, 0.1922], ["As", 0.625, 0.375, 0.1922], ["Sb", 0.875, 0.125, 0.1922], ["As", 0.625, 0.875, 0.1922], ["Sb", 0.875, 0.625, 0.1922], ["Ga", 0.0087, 0.25, 0.1538], ["Ga", 0.2413, 0.0, 0.1538], ["Ga", 0.0087, 0.75, 0.1538], ["Ga", 0.2413, 0.5, 0.1538], ["Ga", 0.5087, 0.25, 0.1538], ["Ga", 0.7413, 0.0, 0.1538], ["Ga", 0.5087, 0.75, 0.1538], ["Ga", 0.7413, 0.5, 0.1538], ["As", 0.125, 0.125, 0.1153], ["Sb", 0.375, 0.375, 0.1153], ["As", 0.125, 0.625, 0.1153], ["Sb", 0.375, 0.875, 0.1153], ["As", 0.625, 0.125, 0.1153], ["Sb", 0.875, 0.375, 0.1153], ["As", 0.625, 0.625, 0.1153], ["Sb", 0.875, 0.875, 0.1153], ["Ga", 0.0097, 0.9986, 0.0763], ["Ga", 0.2482, 0.2438, 0.0758], ["Ga", 0.0133, 0.4976, 0.0754], ["Ga", 0.2356, 0.751, 0.0742], ["Ga", 0.5094, 0.0014, 0.0759], ["Ga", 0.7357, 0.2542, 0.0763], ["Ga", 0.5006, 0.5068, 0.0752], ["Ga", 0.7444, 0.7445, 0.078], ["As", 0.1371, 0.3729, 0.0379], ["Sb", 0.3839, 0.126, 0.0333], ["As", 0.1121, 0.8705, 0.0352], ["Sb", 0.3656, 0.6255, 0.033], ["As", 0.6176, 0.3825, 0.0367], ["Sb", 0.8735, 0.1288, 0.0403], ["As", 0.6296, 0.8689, 0.0414], ["Sb", 0.8685, 0.6198, 0.0356], ["Ga", 0.0265, 0.2355, 0.0031], ["Ga", 0.2235, 0.0106, 0.0008], ["Ga", 0.9554, 0.7717, 0.993], ["Ga", 0.2668, 0.4665, 0.9919], ["Ga", 0.4909, 0.2857, 0.9938], ["Ga", 0.7595, 0.9793, 0.0048], ["Ga", 0.5242, 0.745, 0.001], ["Ga", 0.7072, 0.5241, 0.9954], ["Ca", 0.4025, 0.984, 0.693], ["Ca", 0.254, 0.7671, 0.6913], ["O", 0.8107, 0.3171, 0.7273], ["Ca", 0.5603, 0.741, 0.4694], ["Ca", 0.5031, 0.2545, 0.4187], ["Ca", 0.2345, 0.916, 0.6081], ["Ca", 0.104, 0.231, 0.7322], ["Ca", 0.7942, 0.949, 0.9276], ["O", 0.5147, 0.988, 0.7511], ["Ca", 0.2218, 0.0731, 0.5354], ["Ca", 0.1656, 0.834, 0.8513], ["Ca", 0.2399, 0.6703, 0.4765], ["Ca", 0.6499, 0.9092, 0.7154], ["O", 0.3396, 0.0802, 0.4878], ["O", 0.6157, 0.9123, 0.902], ["O", 0.7168, 0.6164, 0.6835], ["Ca", 0.5547, 0.2425, 0.5384], ["O", 0.3149, 0.4841, 0.483], ["Ca", 0.407, 0.1642, 0.7615], ["O", 0.4516, 0.936, 0.5937], ["O", 0.622, 0.6333, 0.8979], ["O", 0.7441, 0.4563, 0.9533], ["Ca", 0.5561, 0.4709, 0.9302], ["Ca", 0.7035, 0.824, 0.8539], ["Ca", 0.8165, 0.6076, 0.9124], ["O", 0.6603, 0.5707, 0.4849], ["Ca", 0.6453, 0.3459, 0.7465], ["O", 0.2711, 0.8898, 0.7401], ["Ca", 0.2428, 0.1001, 0.858], ["Ca", 0.6264, 0.9382, 0.5646], ["O", 0.3108, 0.9303, 0.8264], ["O", 0.5416, 0.4529, 0.5466], ["Ca", 0.9213, 0.5246, 0.6006], ["Ca", 0.0102, 0.8064, 0.4409], ["O", 0.4398, 0.7871, 0.6688], ["Ca", 0.9893, 0.2815, 0.9074], ["Ca", 0.3731, 0.6623, 0.6264], ["Ca", 0.4142, 0.857, 0.7824], ["Ca", 0.7824, 0.5439, 0.4421], ["Mg", 0.7115, 0.6431, 0.6315], ["O", 0.1754, 0.4932, 0.9552], ["O", 0.5982, 0.0602, 0.5206], ["Ca", 0.8556, 0.1498, 0.7064], ["O", 0.0871, 0.2765, 0.4814], ["O", 0.4183, 0.1212, 0.8844], ["O", 0.5636, 0.2349, 0.7882], ["Ca", 0.2809, 0.467, 0.4235], ["O", 0.5548, 0.248, 0.951], ["Ca", 0.3493, 0.2793, 0.9184], ["Ca", 0.7609, 0.0469, 0.4251], ["Ca", 0.031, 0.0921, 0.4611], ["Ca", 0.2182, 0.1479, 0.658], ["O", 0.7591, 0.2695, 0.534], ["O", 0.283, 0.2189, 0.7202], ["Ca", 0.9173, 0.9729, 0.7813], ["Ca", 0.1426, 0.5214, 0.8986], ["O", 0.0579, 0.9632, 0.8211], ["O", 0.0857, 0.6939, 0.5082], ["O", 0.5783, 0.2224, 0.5983], ["Ca", 0.8045, 0.0489, 0.5235], ["Ca", 0.6608, 0.0621, 0.7856], ["Ca", 0.5612, 0.6493, 0.5663], ["O", 0.4824, 0.8355, 0.9641], ["O", 0.1917, 0.3364, 0.6433], ["Ca", 0.2868, 0.9287, 0.4555], ["Ca", 0.8472, 0.8429, 0.5908], ["Mg", 0.0139, 0.7724, 0.9078], ["O", 0.2583, 0.9637, 0.9563], ["Mg", 0.0394, 0.773, 0.637], ["O", 0.9769, 0.2726, 0.5882], ["O", 0.9726, 0.6908, 0.9522], ["O", 0.8555, 0.8695, 0.5315], ["Ca", 0.367, 0.3424, 0.6819], ["Ca", 0.5304, 0.0483, 0.9392], ["Ca", 0.1721, 0.3066, 0.5854], ["Ca", 0.2831, 0.2686, 0.484], ["O", 0.6963, 0.0546, 0.9675], ["Ca", 0.9321, 0.986, 0.8639], ["O", 0.5988, 0.7816, 0.5256], ["Ca", 0.7652, 0.2351, 0.9568], ["O", 0.6052, 0.6315, 0.9772], ["Ca", 0.3334, 0.4729, 0.5436], ["Ca", 0.0167, 0.5294, 0.5179], ["Ca", 0.9593, 0.2594, 0.5261], ["O", 0.8845, 0.3882, 0.4063], ["O", 0.5504, 0.0338, 0.4312], ["Ca", 0.9869, 0.2944, 0.6478], ["O", 0.3017, 0.2815, 0.4232], ["O", 0.1164, 0.6829, 0.879], ["O", 0.5314, 0.2646, 0.4773], ["O", 0.0389, 0.1505, 0.6826], ["Mg", 0.3348, 0.8321, 0.9411], ["Ca", 0.0922, 0.9598, 0.704], ["O", 0.1883, 0.7427, 0.4242], ["O", 0.1218, 0.1241, 0.9878], ["Ca", 0.6026, 0.169, 0.6566], ["O", 0.7495, 0.4659, 0.6123], ["O", 0.1195, 0.1188, 0.404], ["Ca", 0.7393, 0.4608, 0.5311], ["O", 0.3874, 0.3852, 0.9723], ["O", 0.4815, 0.4492, 0.4216], ["Mg", 0.9977, 0.373, 0.4509], ["O", 0.1688, 0.2159, 0.9002], ["Ca", 0.5738, 0.413, 0.6054], ["O", 0.4002, 0.7712, 0.8989], ["O", 0.3669, 0.6586, 0.5644], ["Ca", 0.4717, 0.6356, 0.8632], ["O", 0.0847, 0.488, 0.4251], ["Mg", 0.5039, 0.087, 0.4802], ["O", 0.6383, 0.6278, 0.4055], ["O", 0.1859, 0.7, 0.6263], ["Mg", 0.5421, 0.8679, 0.6346], ["Ca", 0.0468, 0.88, 0.5255], ["O", 0.6964, 0.2325, 0.4164], ["O", 0.7928, 0.2307, 0.6547], ["O", 0.8033, 0.0372, 0.5838], ["O", 0.9633, 0.4712, 0.907], ["O", 0.5897, 0.9845, 0.6687], ["O", 0.5629, 0.3813, 0.6931], ["O", 0.936, 0.9629, 0.4158], ["O", 0.3304, 0.5479, 0.6762], ["Ca", 0.0011, 0.0692, 0.5905], ["O", 0.2067, 0.1072, 0.5973], ["O", 0.8637, 0.5884, 0.5469], ["Ca", 0.1011, 0.0611, 0.9327], ["O", 0.8444, 0.124, 0.4706], ["Ca", 0.4085, 0.1294, 0.5993], ["O", 0.3061, 0.1783, 0.8091], ["O", 0.4369, 0.4139, 0.8829], ["O", 0.5436, 0.5853, 0.6248], ["Ca", 0.4545, 0.9224, 0.865], ["O", 0.861, 0.8881, 0.9802], ["O", 0.8932, 0.1126, 0.9104], ["O", 0.05, 0.7741, 0.6884], ["O", 0.3254, 0.2725, 0.5473], ["O", 0.5282, 0.785, 0.8279], ["Ca", 0.7644, 0.4117, 0.675], ["O", 0.0353, 0.8836, 0.5999], ["Ca", 0.7773, 0.2249, 0.5944], ["Ca", 0.9061, 0.6431, 0.6852], ["O", 0.7802, 0.9717, 0.8231], ["O", 0.1071, 0.928, 0.4725], ["O", 0.2267, 0.8845, 0.5494], ["O", 0.025, 0.0836, 0.5321], ["O", 0.4106, 0.1665, 0.6563], ["Ca", 0.7828, 0.7211, 0.5109], ["O", 0.9526, 0.297, 0.9657], ["O", 0.0821, 0.9214, 0.8961], ["Ca", 0.1743, 0.6909, 0.5659], ["O", 0.6597, 0.7856, 0.6053], ["Ca", 0.1944, 0.0111, 0.784], ["O", 0.7771, 0.0131, 0.741], ["Ca", 0.5255, 0.5816, 0.6834], ["Ca", 0.1592, 0.5187, 0.6526], ["Ca", 0.4547, 0.258, 0.8406], ["O", 0.8084, 0.7405, 0.4385], ["Ca", 0.9853, 0.4895, 0.965], ["O", 0.0466, 0.0683, 0.7509], ["Ca", 0.7393, 0.2721, 0.4732], ["O", 0.386, 0.7842, 0.4806], ["O", 0.8908, 0.6927, 0.6286], ["Ca", 0.5066, 0.4578, 0.4808], ["O", 0.3706, 0.8865, 0.4022], ["O", 0.856, 0.8018, 0.8901], ["Ca", 0.4018, 0.8365, 0.5371], ["O", 0.2351, 0.9543, 0.6664], ["O", 0.1401, 0.4943, 0.564], ["O", 0.9699, 0.4785, 0.662], ["Mg", 0.5587, 0.7678, 0.9231], ["O", 0.8783, 0.4252, 0.4832]]}, "structure_after_r2scan": {"lattice_angstrom": [[11.814, 0.0, 0.0], [0.0, 11.814, 0.0], [0.0, 0.0, 38.412]], "sites_fractional": [["Ga", 0.0153, 0.0149, 0.3798], ["Ga", 0.221, 0.2063, 0.3873], ["Ga", 0.0002, 0.4657, 0.3851], ["Ga", 0.2605, 0.7764, 0.3844], ["Ga", 0.4838, 0.965, 0.3906], ["Ga", 0.7728, 0.2903, 0.3822], ["Ga", 0.5324, 0.5164, 0.3848], ["Ga", 0.7385, 0.7272, 0.3928], ["As", 0.1297, 0.36, 0.3464], ["Sb", 0.3828, 0.1166, 0.348], ["As", 0.1294, 0.8804, 0.3445], ["Sb", 0.3735, 0.6235, 0.3487], ["As", 0.6335, 0.3869, 0.3441], ["Sb", 0.8733, 0.1345, 0.344], ["As", 0.6299, 0.8674, 0.3524], ["Sb", 0.8875, 0.6261, 0.3502], ["Ga", 0.0112, 0.2506, 0.3059], ["Ga", 0.2442, 0.0032, 0.3069], ["Ga", 0.0128, 0.7521, 0.3081], ["Ga", 0.2404, 0.498, 0.3087], ["Ga", 0.5115, 0.2516, 0.3087], ["Ga", 0.7383, 0.9985, 0.3094], ["Ga", 0.5102, 0.7484, 0.3097], ["Ga", 0.7502, 0.5103, 0.3074], ["As", 0.125, 0.125, 0.2691], ["Sb", 0.375, 0.375, 0.2691], ["As", 0.125, 0.625, 0.2691], ["Sb", 0.375, 0.875, 0.2691], ["As", 0.625, 0.125, 0.2691], ["Sb", 0.875, 0.375, 0.2691], ["As", 0.625, 0.625, 0.2691], ["Sb", 0.875, 0.875, 0.2691], ["Ga", 0.0087, 0.0, 0.2307], ["Ga", 0.2413, 0.25, 0.2307], ["Ga", 0.0087, 0.5, 0.2307], ["Ga", 0.2413, 0.75, 0.2307], ["Ga", 0.5087, 0.0, 0.2307], ["Ga", 0.7413, 0.25, 0.2307], ["Ga", 0.5087, 0.5, 0.2307], ["Ga", 0.7413, 0.75, 0.2307], ["As", 0.125, 0.375, 0.1922], ["Sb", 0.375, 0.125, 0.1922], ["As", 0.125, 0.875, 0.1922], ["Sb", 0.375, 0.625, 0.1922], ["As", 0.625, 0.375, 0.1922], ["Sb", 0.875, 0.125, 0.1922], ["As", 0.625, 0.875, 0.1922], ["Sb", 0.875, 0.625, 0.1922], ["Ga", 0.0087, 0.25, 0.1538], ["Ga", 0.2413, 0.0, 0.1538], ["Ga", 0.0087, 0.75, 0.1538], ["Ga", 0.2413, 0.5, 0.1538], ["Ga", 0.5087, 0.25, 0.1538], ["Ga", 0.7413, 0.0, 0.1538], ["Ga", 0.5087, 0.75, 0.1538], ["Ga", 0.7413, 0.5, 0.1538], ["As", 0.125, 0.125, 0.1153], ["Sb", 0.375, 0.375, 0.1153], ["As", 0.125, 0.625, 0.1153], ["Sb", 0.375, 0.875, 0.1153], ["As", 0.625, 0.125, 0.1153], ["Sb", 0.875, 0.375, 0.1153], ["As", 0.625, 0.625, 0.1153], ["Sb", 0.875, 0.875, 0.1153], ["Ga", 0.0099, 0.9981, 0.0771], ["Ga", 0.2467, 0.2446, 0.0759], ["Ga", 0.0128, 0.4978, 0.0757], ["Ga", 0.2337, 0.7522, 0.0745], ["Ga", 0.5087, 0.0026, 0.0758], ["Ga", 0.7353, 0.2538, 0.0773], ["Ga", 0.4979, 0.5098, 0.0756], ["Ga", 0.742, 0.7482, 0.078], ["As", 0.1317, 0.3707, 0.038], ["Sb", 0.3793, 0.1247, 0.0333], ["As", 0.1089, 0.8707, 0.0355], ["Sb", 0.3612, 0.6274, 0.0332], ["As", 0.6176, 0.3825, 0.0384], ["Sb", 0.8726, 0.127, 0.0415], ["As", 0.6296, 0.8734, 0.0407], ["Sb", 0.8713, 0.6251, 0.0368], ["Ga", 0.0219, 0.2311, 0.0026], ["Ga", 0.2165, 0.0109, 0.0008], ["Ga", 0.9548, 0.7736, 0.9921], ["Ga", 0.2591, 0.467, 0.9933], ["Ga", 0.4839, 0.2894, 0.9966], ["Ga", 0.7618, 0.983, 0.0033], ["Ga", 0.5215, 0.7468, 0.0022], ["Ga", 0.7096, 0.5291, 0.9995], ["Ca", 0.376, 0.0034, 0.7001], ["Ca", 0.2476, 0.7618, 0.6958], ["O", 0.7838, 0.2998, 0.7282], ["Ca", 0.5431, 0.7296, 0.4724], ["Ca", 0.4957, 0.242, 0.419], ["Ca", 0.2103, 0.9004, 0.6119], ["Ca", 0.1001, 0.1885, 0.7331], ["Ca", 0.8053, 0.9601, 0.9255], ["O", 0.5201, 0.9901, 0.7559], ["Ca", 0.2057, 0.0567, 0.5373], ["Ca", 0.191, 0.8208, 0.852], ["Ca", 0.2214, 0.65, 0.4746], ["Ca", 0.6294, 0.9009, 0.7155], ["O", 0.3235, 0.0608, 0.4889], ["O", 0.6233, 0.9217, 0.901], ["O", 0.6954, 0.5981, 0.6853], ["Ca", 0.5393, 0.2267, 0.5386], ["O", 0.304, 0.4666, 0.4827], ["Ca", 0.4024, 0.1499, 0.7749], ["O", 0.4271, 0.9239, 0.5944], ["O", 0.6267, 0.6426, 0.9014], ["O", 0.7503, 0.4633, 0.9574], ["Ca", 0.5596, 0.4807, 0.9355], ["Ca", 0.7084, 0.8205, 0.8546], ["Ca", 0.8211, 0.6133, 0.9139], ["O", 0.6481, 0.5613, 0.486], ["Ca", 0.6233, 0.3374, 0.7476], ["O", 0.2999, 0.8512, 0.7439], ["Ca", 0.2591, 0.1184, 0.8584], ["Ca", 0.6041, 0.9252, 0.5668], ["O", 0.3214, 0.954, 0.8233], ["O", 0.5265, 0.4373, 0.5466], ["Ca", 0.8988, 0.5133, 0.6022], ["Ca", 0.9983, 0.7941, 0.4335], ["O", 0.4213, 0.7575, 0.668], ["Ca", 0.9859, 0.2734, 0.9084], ["Ca", 0.3496, 0.6388, 0.6273], ["Ca", 0.4326, 0.8525, 0.7851], ["Ca", 0.77, 0.5336, 0.443], ["Mg", 0.6892, 0.6318, 0.6333], ["O", 0.1712, 0.4865, 0.9554], ["O", 0.583, 0.0439, 0.5211], ["Ca", 0.8331, 0.1401, 0.7046], ["O", 0.0723, 0.26, 0.4809], ["O", 0.4303, 0.1299, 0.8885], ["O", 0.5696, 0.2289, 0.7925], ["Ca", 0.2737, 0.4519, 0.4228], ["O", 0.5553, 0.2599, 0.9543], ["Ca", 0.3491, 0.2909, 0.9211], ["Ca", 0.75, 0.0362, 0.4241], ["Ca", 0.0179, 0.0751, 0.4608], ["Ca", 0.1959, 0.1353, 0.6559], ["O", 0.742, 0.253, 0.5342], ["O", 0.2845, 0.1732, 0.7264], ["Ca", 0.9125, 0.923, 0.7758], ["Ca", 0.1413, 0.5081, 0.8983], ["O", 0.0565, 0.8945, 0.8143], ["O", 0.0765, 0.6721, 0.5099], ["O", 0.5598, 0.2077, 0.5986], ["Ca", 0.7867, 0.0284, 0.5244], ["Ca", 0.6757, 0.0626, 0.7842], ["Ca", 0.5427, 0.6338, 0.5678], ["O", 0.4847, 0.8353, 0.9645], ["O", 0.1657, 0.3228, 0.6448], ["Ca", 0.2723, 0.9101, 0.4554], ["Ca", 0.8271, 0.8408, 0.5974], ["Mg", 0.0271, 0.7671, 0.9069], ["O", 0.2529, 0.9583, 0.9576], ["Mg", 0.0199, 0.7488, 0.6402], ["O", 0.9595, 0.2564, 0.588], ["O", 0.9752, 0.6912, 0.9519], ["O", 0.8461, 0.8513, 0.5374], ["Ca", 0.3509, 0.325, 0.6853], ["Ca", 0.5394, 0.0646, 0.9377], ["Ca", 0.1533, 0.2937, 0.5859], ["Ca", 0.2678, 0.252, 0.4838], ["O", 0.7061, 0.0668, 0.9663], ["Ca", 0.9485, 0.9597, 0.8587], ["O", 0.5813, 0.7693, 0.5282], ["Ca", 0.7506, 0.2603, 0.9695], ["O", 0.6006, 0.6266, 0.9817], ["Ca", 0.3203, 0.4538, 0.5429], ["Ca", 0.0031, 0.5083, 0.5182], ["Ca", 0.9413, 0.2398, 0.5247], ["O", 0.878, 0.3819, 0.4062], ["O", 0.5424, 0.0249, 0.4317], ["Ca", 0.9664, 0.2838, 0.6478], ["O", 0.2959, 0.2678, 0.4242], ["O", 0.1326, 0.6737, 0.8803], ["O", 0.5183, 0.2496, 0.4778], ["O", 0.0186, 0.1419, 0.683], ["Mg", 0.3373, 0.8348, 0.9415], ["Ca", 0.0409, 0.9453, 0.6911], ["O", 0.1815, 0.7289, 0.4221], ["O", 0.1151, 0.1213, 0.9857], ["Ca", 0.578, 0.1613, 0.657], ["O", 0.7283, 0.4536, 0.6127], ["O", 0.1127, 0.1103, 0.4044], ["Ca", 0.7244, 0.4445, 0.5313], ["O", 0.3823, 0.3879, 0.9752], ["O", 0.4739, 0.4381, 0.4215], ["Mg", 0.9849, 0.3589, 0.4504], ["O", 0.1736, 0.2249, 0.9016], ["Ca", 0.5535, 0.3981, 0.6055], ["O", 0.4024, 0.7843, 0.8981], ["O", 0.351, 0.6412, 0.5652], ["Ca", 0.4729, 0.634, 0.8676], ["O", 0.0774, 0.4768, 0.4269], ["Mg", 0.4888, 0.0721, 0.4806], ["O", 0.6323, 0.6167, 0.4054], ["O", 0.1607, 0.6786, 0.6251], ["Mg", 0.5122, 0.8572, 0.637], ["Ca", 0.0319, 0.8589, 0.522], ["O", 0.6899, 0.2236, 0.4163], ["O", 0.7708, 0.2189, 0.6545], ["O", 0.7831, 0.0263, 0.5845], ["O", 0.9591, 0.4682, 0.9071], ["O", 0.5552, 0.9784, 0.6711], ["O", 0.5427, 0.3626, 0.6933], ["O", 0.9251, 0.9574, 0.414], ["O", 0.3127, 0.5223, 0.6778], ["Ca", 0.9835, 0.0572, 0.5897], ["O", 0.187, 0.0924, 0.598], ["O", 0.8513, 0.5686, 0.5475], ["Ca", 0.1071, 0.0559, 0.9292], ["O", 0.8313, 0.1054, 0.4718], ["Ca", 0.3883, 0.1184, 0.5988], ["O", 0.3248, 0.2283, 0.8197], ["O", 0.4476, 0.43, 0.8876], ["O", 0.5237, 0.5691, 0.6253], ["Ca", 0.4628, 0.9317, 0.8651], ["O", 0.8596, 0.8884, 0.9788], ["O", 0.9248, 0.0922, 0.9034], ["O", 0.0339, 0.7485, 0.6914], ["O", 0.3113, 0.2526, 0.5484], ["O", 0.5316, 0.7786, 0.8312], ["Ca", 0.74, 0.3981, 0.6752], ["O", 0.0088, 0.8953, 0.6191], ["Ca", 0.7581, 0.2113, 0.5944], ["Ca", 0.8832, 0.6254, 0.6877], ["O", 0.788, 0.9539, 0.8195], ["O", 0.0903, 0.9058, 0.4698], ["O", 0.1972, 0.8661, 0.5535], ["O", 0.0111, 0.0637, 0.5312], ["O", 0.385, 0.1635, 0.6555], ["Ca", 0.7691, 0.707, 0.5151], ["O", 0.9435, 0.2943, 0.9662], ["O", 0.1023, 0.9127, 0.8926], ["Ca", 0.1605, 0.6656, 0.5654], ["O", 0.6392, 0.7783, 0.6089], ["Ca", 0.1854, 0.9532, 0.7777], ["O", 0.7754, 0.9891, 0.7372], ["Ca", 0.5028, 0.5714, 0.6837], ["Ca", 0.1377, 0.5044, 0.6572], ["Ca", 0.4783, 0.2776, 0.8466], ["O", 0.8033, 0.73, 0.4376], ["Ca", 0.9806, 0.4863, 0.9648], ["O", 0.0433, 0.0225, 0.7467], ["Ca", 0.7253, 0.254, 0.474], ["O", 0.3661, 0.7662, 0.4829], ["O", 0.8681, 0.6793, 0.6309], ["Ca", 0.4951, 0.4441, 0.4808], ["O", 0.3656, 0.8754, 0.4036], ["O", 0.8662, 0.8007, 0.8897], ["Ca", 0.3764, 0.8197, 0.5392], ["O", 0.2179, 0.9444, 0.6714], ["O", 0.1303, 0.4716, 0.5623], ["O", 0.9457, 0.4653, 0.6631], ["Mg", 0.5628, 0.7813, 0.9228], ["O", 0.8634, 0.406, 0.4832]]}, "definitions": "The barrier for holes is the channel's valence edge less the insulator's, and that for electrons is the insulator's conduction edge less the channel's. By our own rule, the glass's valence edge passes over one filled level for every 20 anions, which in oxides usually puts it 0.2 to 0.7 eV under the highest, and with nitrogen can put it further. Its conduction edge passes over up to as many empty levels that are spread over fewer than ten atoms.", "run_times": ["r²SCAN and HSE06 on the channel's crystal in our DFT code (8 atoms): 91 s on 16 vCPUs (AMD EPYC).", "melt, quench and vibrations of the glass with PET-MAD, 6 runs (114 atoms): 2,491 to 3,576 s each on 4 vCPUs (AMD EPYC).", "r²SCAN relaxation of the glass in our DFT code, 6 runs (114 atoms): 143 to 1,750 s each on 16 vCPUs (AMD EPYC, Intel Xeon).", "levels of the glass in our DFT code, once with HSE06 and twice with dielectric-dependent PBE0, 6 runs (114 atoms): 460 to 734 s each on 16 vCPUs (AMD EPYC, Intel Xeon).", "melt and quench of the insulator on the channel with PET-MAD, 10 runs (258 atoms): 601 to 1,507 s each on 16 vCPUs (AMD EPYC, Intel Xeon).", "r²SCAN relaxation of the stack in our DFT code, 10 runs (258 atoms): 373 to 767 s each on 16 vCPUs (AMD EPYC, Intel Xeon)."]}